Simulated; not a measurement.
{"formula": "BaPd2Se4", "space_group": "P2_1/m", "property": "surface energy and band edges", "of": {"face": "(0 0 1)", "termination": "BaSe, with Se at 2.18 Å beneath it as cut"}, "method": {"name": "r²SCAN+rVV10 on a slab, with HSE06 for the band edges that are marked so", "program": "dft", "known_error": "In our tests on ten faces, ionisation energies were on average 0.4 eV off in HSE06 and 0.8 in r²SCAN, and up to 1.1 and 1.7 too low (MgO), and seven faces' affinities 0.3 and 0.4 eV off on average, and up to 0.9 and 1.2; the surface energy is untested."}, "notes": ["The cut isn't flat, but goes round some atoms.", "The slab is bare and stoichiometric. A learned potential (PET-OMat) chose its cut and starting positions, from which r²SCAN+rVV10 relaxed it, with its middle held. A reconstruction may have been missed."], "caution": "The crystal's structure or ground state is in some doubt; see the notes after the results.", "values": {"surface_energy_J_per_m2": 0.72, "ionisation_energy_eV": 3.6, "electron_affinity_eV": 2.92, "ionisation_energy_hse06_eV": 3.83, "electron_affinity_hse06_eV": 2.71, "gap_at_face_eV": 0.68, "tensile_surface_stress_averaged_over_directions_N_per_m": 0.1, "outer_atoms_move_out_from_slab_middle_A": {"Se": 0.08, "Ba": -0.36}}, "structure": {"cell": {"a": 6.961, "b": 7.073, "c": 7.579, "beta": 110.27}, "sites": [["Ba", "2e", 0.2805, 0.25, 0.4882], ["Pd", "2a", 0, 0, 0], ["Pd", "2e", 0.5192, 0.25, 0.0143], ["Se", "2e", 0.0443, 0.25, 0.7938], ["Se", "2e", 0.7863, 0.25, 0.4849], ["Se", "4f", 0.3724, 0.0018, 0.1533]], "relaxed_in": "r²SCAN+rVV10", "starting_structure": "a calculated one, made by putting other elements into a structure from the Materials Project or the Crystallography Open Database and relaxing it with the learned potential PET-OMat", "slab": {"atoms": 42, "thickness_A": 21.3, "surface_cell": {"a": 6.96, "b": 7.07, "gamma": 90.0}}}, "ground_state": {"method": "r²SCAN+rVV10", "program": "dft", "energy_above_hull_meV_per_atom": 0, "magnetic_order": "none"}, "notes_on_the_results": {"notes": ["The cut breaks 16.2 Ba–Se (3.33 to 3.58 Å) bonds per nm², besides 4.1 Pd–Se (3.40 Å) contacts, for the two new faces together.", "The remaining notes are on the crystal's structure and ground state.", "At its size, the gap in r²SCAN+rVV10 is typically 20 to 40% too narrow, by our tests, and can be under half the real one."]}, "run_times": {"this_property": ["The learned potential PET-OMat, first guess at the structure, which DFT may not use (14 atoms): 13 s on 4 vCPUs (AMD EPYC).", "The learned potential PET-OMat, screening and relaxations of candidate slabs, 3 runs (at most 128 atoms): from 85 s (1 face) to 8.0 min (16 faces) on 16 vCPUs, summing to 11 min.", "r²SCAN+rVV10 relaxation in a fixed cell, 12 runs (cell with vacuum): from 26 s (28 atoms, 16 k-points, 5 steps) to 3.7 min (84 atoms, 18 k-points, 8 steps) on 16 vCPUs (AMD EPYC), summing to 25 min.", "r²SCAN+rVV10 single point, 19 runs: from 9 s (14 atoms, 100 k-points) to 6.0 min (84 atoms, 32 k-points, cell with vacuum) on 16 vCPUs, summing to 22 min.", "r²SCAN+rVV10 single point with band energies, 4 runs (cell with vacuum): from 47 s (42 atoms, 20 k-points, bands at 16 k-points) to 5.5 min (84 atoms, 32 k-points, bands at 17 k-points) on 16 vCPUs (AMD EPYC), summing to 13 min.", "r²SCAN+rVV10 single point with band energies, 2 runs (14 atoms, bands at 1 k-point): 14 s (40 k-points) and 15 s (48 k-points) on 4 vCPUs (AMD EPYC).", "HSE06 single point with band energies (14 atoms, 40 k-points, bands at 2 k-points): 96 s on 16 vCPUs (Intel Xeon).", "HSE06 single point (14 atoms, 40 k-points): 2.9 min on 16 vCPUs (AMD EPYC).", "HSE06 single point, 4 runs (cell with vacuum): from 73 s (28 atoms, 9 k-points) to 23 min (56 atoms, 6 k-points) on 16 vCPUs, summing to 38 min.", "Together these used 30 vCPU-hours.", "These runs were for 5 cuts of its faces together."]}}